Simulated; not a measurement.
{"formula": "ZnSnAsP", "space_group": "R3m", "property": "orbital make-up of the electronic states", "method": {"name": "r²SCAN, with Löwdin's projections of the states", "program": "our DFT code", "known_error": "In our tests on 61 crystals, our DFT code and VASP agreed within 0.05 eV on a centre and 1 point on a share nine times in ten, but another choice of orbitals often changes a share by 10 to 60% of itself, and typically moves a centre by 0.1 eV, or by 0.3 for an early metal's d and 0.7 for a metal's p."}, "notes": ["Our DFT code projects the states on free atoms' orbitals, made orthogonal by Löwdin's method, and our own script averages over energy, so counts and shares are approximate.", "A shell's centre is the mean energy of the middle 80% of its filled states, over all its element's atoms, and its marks are the means around their 10% and 90% points. Its count includes its share of the bonds, so a formally empty shell has one too.", "In our tests against measurement (in arXiv:1505.05245 and arXiv:2007.11150), r²SCAN put the d states of Zn and Cd 1.6 to 3.2 eV too high.", "Energies are from the valence-band top, and states are counted down to −17 eV. A shell may have gaps between its marks, so its centre is a mean and needn't be a level. Weight in a distant band can pull a mark far out, and the centre too.", "The shares of the highest filled and the lowest empty state are means over any states that are degenerate with them. Those within 0.3 eV can differ, since a flatter band nearby can outweigh that state.", "The rest of the states lies in shells that aren't named, such as most elements' outer s, or in no orbital, as between the atoms. Most metals' empty p shells aren't projected on, so their neighbours' counts and shares take in part of that weight.", "These states are calculated without spin–orbit coupling, which would split Sn 5p, and could mix or swap the make-up of the band edges.", "The remaining notes are on the crystal's structure and ground state.", "The ground state's two gaps alone don't show whether spin–orbit coupling has inverted the bands."], "caution": "The crystal's structure or ground state is in some doubt; see the notes after the results.", "structure": {"cell": {"a": 4.062, "c": 20.121}, "sites": [["Zn", "3a", 0, 0, 0], ["Sn", "3a", 0, 0, 0.4767], ["As", "3a", 0, 0, 0.8699], ["P", "3a", 0, 0, 0.3538]], "relaxed_in": "r²SCAN", "starting_structure": "a calculated one from the Alexandria database"}, "values": {"filled_shells": {"Zn 3d": {"electrons_per_atom": 10.0, "centre_eV": -6.95, "lower_mark_eV": -7.2, "upper_mark_eV": -6.5}, "Sn 5s": {"electrons_per_atom": 1.3, "centre_eV": -8.41, "lower_mark_eV": -12.6, "upper_mark_eV": -5.1}, "Sn 5p": {"electrons_per_atom": 2.2, "centre_eV": null, "lower_mark_eV": null, "upper_mark_eV": -2.0}, "As 4s": {"electrons_per_atom": 1.7, "centre_eV": -11.2, "lower_mark_eV": -12.8, "upper_mark_eV": -5.2}, "As 4p": {"electrons_per_atom": 3.7, "centre_eV": -3.37, "lower_mark_eV": -7.1, "upper_mark_eV": -1.4}, "P 3p": {"electrons_per_atom": 4.3, "centre_eV": -2.76, "lower_mark_eV": -6.2, "upper_mark_eV": -0.9}}, "shares_within_0.3_eV_of_the_valence_band_top_percent": {"P 3p": 72, "As 4p": 16, "Zn 3d": 5, "Sn 5p": 1, "the rest": 5}, "shares_within_0.3_eV_of_the_conduction_band_bottom_percent": {"As 4p": 33, "Sn 5s": 28, "Sn 5p": 13, "As 4s": 11, "P 3p": 7, "the rest": 9}, "shares_of_the_highest_filled_state_percent": {"P 3p": 73, "As 4p": 17, "Zn 3d": 5, "the rest": 5}, "shares_of_the_lowest_empty_state_percent": {"As 4p": 42, "Sn 5s": 33, "As 4s": 12, "Sn 5p": 2, "Zn 3d": 1, "the rest": 10}}, "ground_state": {"method": "r²SCAN", "program": "our DFT code", "energy_above_hull_meV_per_atom": 39, "magnetic_order": "none"}, "notes_on_the_results": {"notes": ["Part of Sn 5p lies far down, among the s bands, which pull its lower mark down to −11.5 eV, and can pull its centre too, which comes out at −4.83 eV, so neither is given as a value.", "The remaining notes are on the crystal's structure and ground state.", "In r²SCAN, a gap as narrow as this crystal's is often half the real one, or less."]}, "run_times": {"this_property": ["Our DFT code, r²SCAN single point with density of states (4 atoms, 9×9×9 k-mesh, 16×16×16 k-mesh for the density of states): 40 s on 4 vCPUs (AMD EPYC)."]}}